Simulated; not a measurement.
{"material": "amorphous Sb₂₅Ge₁₉Se₅₆", "family": "infrared chalcogenide glasses", "design": {"base": "Se", "second": "Sb", "second_percent": 25, "third": "Ge", "third_percent": 19, "fourth": null, "fourth_percent": 0}, "nominal_atomic_percent": {"Ge": 19.0, "Sb": 25.0, "Se": 56.0}, "method": "One cell of this glass, which learned potentials quenched from the melt and DFT then relaxed. One cell's values scatter about the glass's. The melts were cooled under a load, which was chosen to bring six trial glasses near their measured densities. So fast a quench leaves more disorder than a real glass has, and the composition may really crystallise or unmix. VASP then calculated the cells in r²SCAN+rVV10 at one k-point, without spin. A cell counts as relaxed if no force is over 0.15 eV/Å. A learned potential proposes how the ions follow a strain or a field, and directions in which it slides are pinned. That can leave one cell's modulus a fifth too high. The moduli are Voigt's averages, an upper bound. Neighbours are counted within 0.4 Å of the sum of their covalent radii but not across four-membered rings, and their means are over the atoms. The mean bond length averages each kind of bond's median. The formation energy is from the elements' crystals and molecules, whose runs had their own cutoff and k-meshes, with no correction. The electrons' responses are plain r²SCAN's. The spectrum is of independent electrons on a finer mesh, with the empty bands raised by HSE06's shift. Tauc's line is fitted where α is 100,000 to 400,000 per cm. The index is at 1550 nm, from that spectrum alone. The index leaves out the defects' absorption, below the Tauc gap or under 0.25 eV in r²SCAN. A nearly gapless cell's index can be a fifth from the others'.", "check_against_measurements": {"summary": "Against measurements on chalcogenide films and glasses, this method's mean error, and its root-mean-square error in a change, were: density 3% low and 4% (32 cases, and 1 with no value); Young's modulus 14% low and 20% (32 cases); index 7% high and 11% (18 cases); dielectric constant κ 4% high and 24% (8 cases, and 2 with no value); Tauc gap 22% low and 29% (27 cases). Over amorphous materials of all sorts, they were 1% high and 2% for 50 bond lengths, and 1% high and 13% for 53 coordination numbers. Between like materials the Tauc gap did no better than predicting no change. There were too few cases to judge dielectric constant κ. No formation energy or thermal conductivity was compared.", "properties": {"density": {"bar": "met", "least_change_taken_as_resolved": "10%"}, "Young's modulus": {"bar": "missed, with an error in a change of 20%, against a bar of 13% and 44% for predicting no change", "least_change_taken_as_resolved": "22%"}, "refractive index": {"bar": "missed, with an error in a change of 11%, against a bar of 3.5% and 22% for predicting no change", "least_change_taken_as_resolved": "13%"}, "mean bond length": {"bar": "missed, with an error in a change of 2.7% among films, against a bar of 2% and 22% for predicting no change", "least_change_taken_as_resolved": "4%"}, "mean coordination number": {"bar": "missed, with an error in a change of 13% (15% among films), against a bar of 10% and 69% for predicting no change", "least_change_taken_as_resolved": "17%"}}, "failed": {"Tauc gap, between like materials": "an error in a change of 29%, against a bar of 9% and 24% for predicting no change"}}, "atoms_in_the_cell": {"Ge": 19, "Sb": 26, "Se": 57}, "density_g_per_cm3": 4.913, "youngs_modulus_gpa": 20.741, "mean_coordination": 2.725, "mean_bond_length_angstrom": 2.563, "formation_energy_ev_per_atom": -0.16, "bulk_modulus_gpa": 15.124, "shear_modulus_gpa": 8.156, "failures": [], "structure_from_the_learned_potential": {"cubic_cell_side_angstrom": 14.466, "positions_angstrom": {"Ge": [[11.277, 6.012, 7.635], [4.979, 12.85, 5.232], [11.093, 10.473, 0.46], [5.08, 7.205, 13.664], [13.388, 7.433, 5.783], [2.195, 8.705, 11.888], [12.825, 13.327, 6.535], [10.819, 3.269, 10.061], [2.41, 3.29, 7.621], [2.413, 4.082, 14.443], [5.785, 5.551, 5.179], [4.855, 11.246, 3.344], [5.114, 3.053, 5.089], [13.115, 9.017, 11.592], [5.336, 8.98, 6.077], [4.006, 1.489, 10.373], [0.412, 10.784, 14.245], [5.481, 10.394, 12.096], [6.077, 4.383, 1.002]], "Sb": [[8.547, 4.003, 2.685], [1.517, 2.356, 3.231], [9.547, 0.717, 13.1], [0.861, 3.735, 9.809], [5.323, 6.613, 9.253], [4.958, 0.432, 1.929], [6.991, 13.812, 6.772], [0.779, 14.279, 12.161], [10.755, 13.519, 3.928], [10.091, 7.695, 11.94], [11.457, 0.269, 9.426], [10.584, 7.034, 3.748], [12.114, 14.16, 1.421], [1.317, 12.488, 2.562], [8.268, 11.736, 3.523], [8.217, 8.151, 1.003], [13.449, 3.379, 13.333], [1.597, 13.666, 8.283], [8.755, 11.756, 10.682], [7.72, 2.216, 4.771], [6.766, 3.686, 11.61], [7.298, 10.311, 8.509], [2.313, 6.727, 6.846], [9.188, 4.736, 6.478], [12.983, 4.1, 1.667], [5.334, 12.406, 8.803]], "Se": [[12.372, 11.704, 4.871], [12.348, 7.507, 13.236], [13.137, 7.429, 3.441], [5.568, 12.261, 1.359], [2.628, 10.385, 3.28], [6.375, 9.448, 3.716], [8.593, 11.823, 6.21], [7.352, 0.416, 2.902], [5.193, 9.493, 14.284], [7.395, 6.25, 3.446], [9.953, 9.817, 2.744], [1.083, 4.712, 2.145], [0.508, 14.292, 6.058], [2.991, 3.443, 11.248], [4.538, 4.404, 7.855], [13.765, 10.914, 1.858], [0.503, 8.36, 10.253], [3.497, 1.051, 7.936], [0.627, 1.507, 14.118], [0.148, 1.202, 9.856], [13.41, 11.234, 12.439], [4.485, 3.165, 2.682], [3.53, 8.308, 8.509], [6.338, 1.465, 10.235], [4.089, 6.03, 0.977], [1.35, 8.617, 14.111], [11.808, 0.005, 12.025], [9.369, 3.342, 12.189], [5.677, 2.663, 13.692], [11.208, 9.315, 10.213], [13.327, 1.979, 3.146], [0.793, 8.774, 6.278], [0.74, 5.275, 13.059], [3.543, 11.817, 6.912], [10.035, 12.722, 0.569], [10.798, 4.335, 4.322], [8.923, 14.07, 9.507], [3.342, 14.094, 11.656], [6.82, 7.058, 6.905], [7.249, 6.303, 13.477], [12.762, 12.454, 8.733], [3.915, 7.173, 4.769], [6.712, 8.858, 10.739], [11.42, 8.283, 6.834], [11.21, 0.539, 6.132], [3.255, 10.734, 11.235], [9.096, 9.713, 13.489], [3.641, 6.777, 11.782], [3.612, 0.015, 4.173], [1.63, 3.835, 5.413], [13.394, 5.261, 6.779], [11.426, 5.682, 9.99], [10.658, 1.784, 0.778], [6.602, 12.474, 12.086], [10.256, 6.514, 1.17], [2.049, 12.506, 14.456], [9.044, 3.016, 8.355]]}}, "structure_relaxed_by_dft": {"cubic_cell_side_angstrom": 14.515, "positions_angstrom": {"Ge": [[11.175, 5.713, 7.626], [5.145, 12.855, 5.087], [11.074, 10.82, 0.297], [5.083, 7.265, 13.743], [13.401, 7.191, 5.898], [2.307, 8.683, 11.923], [12.938, 13.654, 6.711], [10.398, 3.072, 10.012], [2.656, 2.98, 7.607], [2.355, 4.154, 14.411], [5.738, 5.717, 5.05], [5.093, 11.29, 3.198], [4.969, 3.268, 4.928], [13.316, 9.086, 11.701], [5.453, 9.065, 6.075], [3.974, 1.453, 10.401], [0.55, 10.878, 14.272], [5.621, 10.297, 11.936], [5.984, 4.524, 0.957]], "Sb": [[8.474, 4.16, 2.541], [1.565, 2.27, 3.171], [9.37, 0.804, 13.357], [1.2, 4.356, 9.353], [5.553, 6.38, 9.178], [4.805, 0.339, 1.766], [6.967, 13.966, 6.802], [0.853, 14.329, 12.359], [10.444, 14.23, 4.217], [10.221, 7.796, 12.174], [11.617, 0.496, 9.756], [10.623, 7.12, 3.726], [11.843, 14.511, 1.713], [1.332, 12.383, 2.692], [8.569, 12.318, 3.066], [8.26, 8.398, 1.101], [13.508, 3.283, 13.351], [0.888, 13.269, 8.969], [8.909, 11.882, 10.596], [7.537, 2.349, 4.586], [6.625, 3.694, 11.617], [7.696, 10.435, 8.284], [2.345, 6.305, 7.065], [8.951, 4.618, 6.502], [12.993, 4.122, 1.607], [5.416, 12.218, 8.611]], "Se": [[12.207, 12.426, 4.837], [12.466, 7.81, 13.506], [13.216, 7.451, 3.569], [5.666, 12.334, 1.164], [2.857, 10.367, 3.234], [6.578, 9.578, 3.799], [8.68, 12.132, 6.251], [7.254, 0.607, 2.632], [5.281, 9.573, 14.214], [7.422, 6.401, 3.397], [10.082, 10.066, 2.55], [1.05, 4.643, 2.138], [0.778, 13.81, 6.462], [3.158, 3.597, 10.992], [4.786, 4.229, 7.608], [13.82, 10.875, 1.753], [0.571, 8.256, 10.357], [3.464, 0.764, 8.149], [0.72, 1.579, 14.276], [0.221, 1.083, 10.111], [13.826, 11.36, 12.298], [4.275, 3.101, 2.533], [3.685, 8.031, 8.491], [6.341, 1.342, 10.499], [4.008, 6.147, 1.007], [1.459, 8.691, 14.153], [11.624, 0.012, 12.537], [9.274, 3.369, 12.214], [5.542, 2.795, 13.749], [11.392, 9.211, 10.317], [13.252, 2.077, 3.199], [0.724, 8.381, 6.691], [0.59, 5.288, 13.069], [3.907, 11.354, 6.573], [9.692, 12.943, 0.613], [10.69, 4.455, 4.109], [9.058, 14.172, 9.434], [3.438, 14.292, 11.978], [7.097, 6.816, 6.979], [7.218, 6.28, 13.661], [12.896, 12.351, 8.751], [4.027, 7.368, 4.802], [6.869, 8.822, 10.555], [11.357, 7.989, 6.903], [11.93, 1.208, 7.055], [3.375, 10.662, 11.152], [9.064, 9.815, 13.463], [3.748, 6.767, 11.831], [3.541, 14.357, 4.051], [1.277, 3.134, 5.649], [13.219, 4.91, 6.655], [11.335, 5.32, 9.963], [10.412, 2.056, 0.957], [6.623, 12.45, 11.871], [10.292, 6.699, 1.143], [2.191, 12.554, 0.176], [8.542, 3.02, 8.463]]}}, "run_times": ["melt and quench on a learned NEP in LAMMPS, and an anneal on PET-MAD-S 1.6, 6 runs (98 to 102 atoms): 1,526 to 1,985 s each on 4 vCPUs (AMD EPYC).", "r²SCAN+rVV10 relaxation in VASP, 6 runs (98 to 102 atoms): 960 to 4,213 s each on 16 vCPUs (AMD EPYC).", "r²SCAN response to a field in VASP, 4 runs (98 to 102 atoms): 1,042 to 2,010 s each on 16 vCPUs (AMD EPYC, Intel Xeon).", "r²SCAN+rVV10 force constants in VASP, 4 runs (98 to 102 atoms): 493 to 712 s each on 16 vCPUs (AMD EPYC).", "r²SCAN+rVV10 elastic constants in VASP, 6 runs (98 to 102 atoms): 672 to 1,498 s each on 16 vCPUs (AMD EPYC).", "HSE06 levels in VASP, 4 runs (98 to 102 atoms): 156 to 237 s each on 16 vCPUs (AMD EPYC, Intel Xeon).", "r²SCAN optical spectrum in VASP, 4 runs (98 to 102 atoms): 512 to 948 s each on 16 vCPUs (AMD EPYC)."]}